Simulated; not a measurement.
{"formula": "CaSnF6", "space_group": "R-3", "property": "point defect", "of": {"defect": "interstitial F"}, "method": {"name": "HSE06 supercell at one k-point, with the atoms held where r²SCAN left them after a search in PBEsol, and corrected for its size", "program": "VASP 6.6.1, with our DFT code for the band gap and the permittivities, and pydefect 0.10.1 for the correction"}, "notes": ["Charges from +1 to −1 were calculated, in a supercell of 48 atoms whose images lie 10.0 Å apart. There, at one mean-value k-point, away from Γ, VASP relaxed eleven defect structures with PBEsol, and then, with r²SCAN, the best at each charge that the defect held. A relaxation stops, often at its first step in the second functional, once it is predicted to gain under 4 meV more in the first or 8 meV in the second, and that gain is counted. One that runs out of steps may have up to 50 meV left. The size correction (after Kumagai and Oba) uses a static permittivity of 4.6 to 4.9 by axis.", "VASP then ran HSE06 on three of the defect's structures and on the perfect cell, with the atoms held. Those are the states that were stable in r²SCAN or might become so, and the hybrid hasn't tested any other charge. The valence-band top is the perfect cell's highest level, moved by r²SCAN's step from its k-point to the true top, and the gap of 8.1 eV is HSE06's by our DFT code. These values leave out spin–orbit coupling, which hardly changes the ground state's gap.", "Each charge's spin was chosen at a k-point that splits degenerate levels, and in PBEsol unless another came close there, so a higher one may be the true one. Only its likeliest places were calculated, so a lower one may have been missed. Only the nearest neighbours are listed, so longer bonds may be left out.", "The remaining notes are on the crystal's structure and ground state.", "The gap of a halide in r²SCAN is typically 25 to 35% too narrow, by our tests."], "caution": "Some of these results are doubtful; see the notes after them.", "structure": {"cell": {"a": 5.678, "c": 14.707}, "sites": [["Ca", "3a", 0, 0, 0], ["Sn", "3b", 0, 0, 0.5], ["F", "18f", 0.0237, 0.4214, 0.2442]], "relaxed_in": "r²SCAN", "starting_structure": "a calculated one from the Materials Project"}, "values": {"host_band_gap_eV": 8.15, "stable_charges": [1, 0, -1], "transition_levels": [{"charges": "+1/0", "above_valence_band_eV": 1.15, "below_conduction_band_eV": 7.0}, {"charges": "0/-1", "above_valence_band_eV": 2.9, "below_conduction_band_eV": 5.25}]}, "ground_state": {"method": "r²SCAN", "program": "our DFT code", "energy_above_hull_meV_per_atom": 0, "magnetic_order": "none"}, "notes_on_the_results": {"notes": ["As the Fermi level rises through the gap, the defect's charge goes from +1 to 0, then −1. (+1/0) lies 1.15 eV above the valence-band top and 7.00 eV below the conduction-band bottom. (0/−1) lies 2.90 eV above the valence-band top and 5.25 eV below the conduction-band bottom.", "Counting from the valence-band top, the study from r²SCAN's energies, in the same gap, has (+1/0) at 1.28 eV; (0/−1) at 2.97 eV.", "At a charge of −1, it has 1 Sn at 2.06 Å, 1 Ca at 2.29 Å and 2 F at 2.39 to 2.42 Å, and one F atom has moved 0.9 Å away from it. At a charge of 0, with one unpaired electron and 96% of the atoms' spin on two F, it has 2 F at 1.96 to 2.39 Å, 1 Sn at 2.15 Å and 1 Ca at 2.36 Å, and 2 F atoms have moved 0.6 to 0.7 Å away from it. At a charge of +1, it has 2 F at 1.58 to 1.85 Å, and one F atom has moved 0.9 Å off its site.", "At a charge of +1, HSE06 leaves a force of 1.4 eV/Å, net of any in the perfect cell, on an atom, so that state might gain up to some tenths of an eV by relaxing.", "In r²SCAN another spin lay about as low at a charge of +1. The hybrid wasn't run with that spin, so such a charge may be more stable than it seems here.", "In the study in r²SCAN, the last hole at a charge of +1 is bound hardly more deeply, if at all, than one that traps itself in the perfect crystal, which gains 1.93 eV with its self-interaction avoided. So it may belong or pass to the host, and that charge may not be stable. HSE06 often makes so wide a gap too narrow, by a few tenths of an eV or, in the widest, by over 2 eV, so levels may lie further from one edge or both than is given, and one just inside the true gap may be missed."], "on_the_method": {"known_error": "This sort of defect wasn't checked systematically, but donors' levels deeper than 0.1 eV were 0.3 eV from measured ones on average, and anion vacancies' 0.5 eV."}}, "run_times": {"this_property": ["Our DFT code, r²SCAN single point (8 atoms, 4×4×4 k-mesh): 5 s on 4 vCPUs (AMD EPYC).", "Our DFT code, HSE06 single point (8 atoms, 50 k-points): 15 s on 16 vCPUs (AMD EPYC).", "Our DFT code, r²SCAN single point with band energies (8 atoms, 5×5×5 k-mesh, bands at 4 k-points): 6 s on 4 vCPUs (AMD EPYC).", "Our DFT code, r²SCAN DFPT Γ-point phonons, permittivity and Born charges with their ground state (8 atoms, 4×4×4 k-mesh, further k-points of its own for the field's response): 10 s on 16 vCPUs (AMD EPYC).", "pydefect, finite-size charge corrections, 14 runs: 2 to 3 s each on 4 vCPUs (AMD EPYC), summing to 37 s.", "Its runs, timed or not, include those on the perfect crystal, and the semilocal search for the defect's structures."]}}